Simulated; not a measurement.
{"property": "adsorption energy beyond DFT", "adsorbate": "OH", "adsorbate_name": "hydroxyl radical", "adsorbate_formula": "HO", "surface": "bare cubic TaN(100), distorted", "series": ["Adsorption of OHx on bare cubic TaN(100), distorted, changing the number of H", "Adsorption of the radicals CH3, NH2, OH and F on bare cubic TaN(100), distorted, changing the element", "Adsorption of OH on the bare (100) faces of cubic nitrides and carbides, changing the compound"], "definition": "The energy of the slab with one adsorbate, less those of the relaxed clean slab and the free adsorbate, so that a negative one means binding. It has no zero-point, thermal or spin–orbit term.", "slab": "The slab was cut from the bulk crystal, with 3 atomic layers. The lowest is held at the bulk's places. The best arrangements from annealing with the learned potential PET-MAD-S were at most 0.01 eV lower in DFT. Its cell has 48 Ta and 48 N, and one adsorbate on one side, which is 0.65 per nm².", "structures": "A value beyond DFT is from single points on r²SCAN+rVV10's lattice and structures, and not at its own minimum. The structure with the adsorbate is the lowest found in which it stays whole, from poses that learned potentials proposed. Its O is bonded to 1 Ta of the surface.", "methods": {"RPA": "Exact exchange and the RPA's correlation on PBEsol's orbitals, with PAW, cutoffs of 570 eV for the orbitals and 200 eV for the response, and the DFT code's own corrections for that cutoff and for the mesh. It takes the whole slab, without spin, in a cell 20 Å high, with a shifted 2×2 mesh, and the free adsorbate in a box, spin-polarised, with 1 unpaired electron. The slab has Fermi–Dirac smearing of 0.1 eV.", "the functionals": "Plane-wave PAW DFT, with a dipole correction and Gaussian smearing of 0.2 eV, extrapolated to none. r²SCAN+rVV10 relaxed the slabs at a cutoff of 570 eV with a Γ-centred 3×3 mesh. rev-vdW-DF2, vdW-DF2 and RPBE each relaxed the lowest structure and its references again, with no search of its own (so a looser form may be lower in it) and with the slab scaled to its own lattice, at 510 eV (570 for vdW-DF2). The free adsorbate is in a box, at Γ with 0.01 eV of smearing. The DFT code's cutoffs are the middle of a smooth edge, and its single points have its search for lower electronic states. The slab's runs have no spin, and that with the adsorbate was tested for a magnetic state."}, "known_errors": {"beyond DFT": "This sort of face and adsorbate is unchecked against measurements. In tests of convergence alone, a finer mesh or a higher response cutoff moved the RPA by 0.01 eV (1%) on average.", "the functionals": "Against 5 measured energies of small molecules on RuO₂, IrO₂ and TiN, r²SCAN+rVV10 failed our check. It missed them by 0.47 eV on average (41% of their mean), mostly binding too strongly. The other methods' errors in the energies were 31% in rev-vdW-DF2, 17% in vdW-DF2 and 36% in RPBE. Against the RPA on its own structures, on Cu, Ru, Mo and TiN, r²SCAN+rVV10 bound molecules more strongly by 0.42 eV on average (44%, in 38 cases), and atoms and radicals by 0.45 eV (12%, in 17). rev-vdW-DF2 did so by 21% and 13%. In 70 random cases, two searches that were at least as thorough as this one differed by over 0.05 eV in five (by up to 1.2 eV, or about 50%), and in a sixth only one of them found a minimum with the molecule whole. So a lower structure is missed in a few per cent or more. In 25 cases, 1.3 to 2 times the area moved the energy by 0.02 eV on average (1%), and 0.19 at most. On ten metallic faces two more held layers moved CO's and O's energies by 0.06 eV on average (2%), and by 0.13 at most. "}, "notes": ["Real cubic TaN has vacancies. This perfect, thin slab distorts, which lifts one top N in four and lowers the energy by about 0.17 eV for each top Ta. That pattern is this cell's, not a measured one, and an adsorbate can change it.", "The energies here count from a higher, metastable form."], "adsorption_energy_eV": {"RPA": -4.18, "r²SCAN+rVV10": -4.63, "rev-vdW-DF2": -4.59, "vdW-DF2": -4.48, "RPBE": -4.14}, "agreement": "All the methods agree on the sign.", "structure": {"about": "In Å, from the slab's nearest atom, with z along the outward normal.", "cell_ang": [[12.409, 0.0, 0.0], [0.0, 12.409, 0.0], [0.0, 0.0, 22.0]], "adsorbate": ["O 0.19 -0.08 1.93", "H -0.36 0.44 2.51"], "nearest_atoms_of_the_slab": ["Ta 0.00 0.00 0.00", "N -1.57 1.50 0.30", "N 1.64 -1.66 -0.15", "N 1.66 1.46 -0.18", "N -1.46 -1.68 -0.02", "Ta -0.02 2.89 -0.26", "Ta -2.92 -0.07 -0.28", "Ta 3.30 -0.21 -0.26", "Ta -0.06 -3.34 -0.26", "N 0.07 -0.25 -2.35"]}, "run_times": ["the RPA on PBEsol's orbitals, in the DFT code, 2 runs (96 to 98 atoms): 360 to 545 s each on one H200.", "the RPA on PBEsol's orbitals, for the free adsorbate, in the DFT code (2 atoms): 11 s on one H200."]}